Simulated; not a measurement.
{"formula": "Sr2YSbO6", "space_group": "R-3", "property": "band gap under pressure", "method": {"name": "r²SCAN, from cells of slightly less and more volume with the shape and atoms relaxed, at 0 K", "program": "dft", "known_error": "In our tests of r²SCAN on nine mostly stiff crystals without moments, the gap's dE/d ln V was on average 1.0 eV from the measured one and its dE/dP 7 meV per GPa, though a soft crystal's error per GPa can be many times that."}, "notes": ["The slopes leave out spin–orbit coupling, which can change them.", "The remaining notes are on the crystal's structure and ground state.", "The gap in r²SCAN is typically 20 to 30% too narrow, by our tests."], "caution": "Some of these results are doubtful; see the notes after them.", "structure": {"cell": {"a": 5.874, "c": 14.157}, "sites": [["Sr", "6c", 0, 0, 0.254], ["Y", "3a", 0, 0, 0], ["Sb", "3b", 0, 0, 0.5], ["O", "18f", 0.0233, 0.4427, 0.2471]], "relaxed_in": "r²SCAN", "starting_structure": "a calculated one from the Alexandria database"}, "values": {"gap_slope_with_pressure_meV_per_GPa": 68.2, "gap_slope_with_log_volume_eV": -9.85, "least_direct_gap_slope_with_log_volume_eV": -10.7, "hydrostatic_bulk_modulus_GPa": 144}, "ground_state": {"method": "r²SCAN", "program": "dft", "energy_above_hull_meV_per_atom": 7, "band_gap_eV": 4.77, "band_gap_with_spin_orbit_eV": 4.77, "magnetic_order": "none"}, "notes_on_the_results": {"notes": ["With 2% less and more volume (steps of 0.02 in ln V), and the shape and atoms relaxed, the pressure changes by +3.01 and −2.76 GPa, which is a bulk modulus of 144 GPa. Each 1% of volume changes a by 0.29% and c by 0.41%.", "The r²SCAN gap changes by +199 meV when squeezed and by −195 meV when stretched, so dE/d ln V is −9.85 eV and dE/dP is 68.2 meV per GPa.", "The least direct gap changes by +215 meV when squeezed and by −211 meV when stretched, so its dE/d ln V is −10.65 eV and its dE/dP is 73.8 meV per GPa.", "Its elastic constants didn't settle whether the structure is mechanically stable, and these results are for it with its symmetry kept.", "The remaining notes are on the crystal's structure and ground state.", "The crystal lies 7 meV per atom above another structure of this formula, one from the Materials Project in space group P2_1/c."]}, "run_times": {"this_property": ["r²SCAN relaxation in a fixed cell, 5 runs (10 atoms, 7×7×7 k-mesh): from 5 s (1 step) to 10 s (2 steps) on 16 vCPUs, summing to 36 s.", "r²SCAN single point with band energies, 3 runs (10 atoms, 4×4×4 k-mesh, bands at 44 k-points): 7 to 8 s each on 4 vCPUs (AMD EPYC), summing to 22 s.", "Together these used 11 vCPU-minutes."]}}